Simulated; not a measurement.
{"material": "amorphous HfAl₂O₅", "defect": "Ba in place of Al", "method": "These results are calculated by density functional theory, in the hybrid HSE06 unless a key names another functional. The film is modelled by 6 periodic cells, with no surface, which were chosen from 8 for a low energy and a wide gap. First the learned potential PET-MAD-S 1.6 quenched them from the melt at about 70 K/ps, with springs to keep hot anions from pairing. r²SCAN then aged each by keeping whichever of over 100 local disturbances lowered it, and r²SCAN+rVV10 relaxed it to zero stress. Plain r²SCAN then relaxed its atoms once more. Each site is a random Al atom of a cell. The film only relaxes about the defect, and isn't melted or annealed with it, so an impurity that was there during growth may be bonded otherwise. Our plane-wave PAW DFT code relaxed each charge at fixed volume and spin, first in r²SCAN (500 eV) from distorted starts and from the neighbouring charges' structures, and then in HSE06 (450 eV) from the best of those, at the k-point (¼, ¼, ¼), with Γ too for the band edges. Spin–orbit coupling and zero-point motion are left out. Charged cells have Kumagai and Oba's correction, and vertical levels that of Gake et al., both in our own code, with the film's dielectric constants from perturbation theory in r²SCAN, at Γ in one to three of its cells.", "known_error": "In our tests, mostly on vacancies, H and main-group guests in oxides and nitrides, a site's thermodynamic level in HSE06 moved by 0.05 eV in VASP at the same structures (root mean square), by 0.2 in a cell four times as large, and by 0.2 with 60% more starts, which moved a mean of six sites by 0.1. Most hardly moved, and a few by 1 eV or more. Those starts moved HSE06's vertical levels by 0.4 eV, and formation energies in both HSE06 and r²SCAN by 0.2, apart from two sites in Si₃N₄. Where we compared them, HSE06's gaps of such cells lay from about 1.5 eV under measured ones (SiO₂ and AlN) to about 1 over (Nb₂O₅), so whether a level near an edge is in a real film's gap isn't settled.", "check_against_measurements": "In HSE06, eleven vertical levels in amorphous oxides were 0.9 eV from measured absorption, photoemission and detrapping energies (root mean square), which misses our bar of 0.6, though an absorption also has the attraction that these leave out. The error in a change was 1.2 eV, against 2.1 for predicting none. HSE06's thermodynamic levels in two silicate glasses failed against redox potentials in melts: under 80% of pairs were in order, and changes were worse than predicting none. A melt compensates each charge and these cells don't, and the errors follow the defect's charge, by about 1 eV for each unit.", "definitions": "A level is the Fermi level at which two relaxed charges are equal in energy, whatever barrier lies between them. A vertical level keeps the atoms of its first charge, and has no attraction between electron and hole. Each method's edges are its own highest filled and lowest empty levels of the same cell with nothing added. They can be tail states, and they and the film's own traps can lie on the miscoordinated atoms that a fast quench leaves. U is the level at which a charge gains an electron less that at which it loses one. It is given only at sites where every carrier is on or beside the defect, and the spin on the Ba changes in both steps with no bond between anions made or broken, so its mean needn't be the difference of the mean levels. A carrier counts as spread if under about half of it lies in a sphere of 15 atoms' volume. So small a cell can't hold a shallow, hydrogen-like state. A state with no unpaired electron is spin-restricted. Each method has its own state of each charge, which is the lowest that it found, except that one with a spread carrier has to be 0.7 eV lower to count, and one with a carrier trapped elsewhere 0.5 eV. Charges that weren't tried can be lower, as the film itself can trap further carriers. A bond is any contact within 0.45 Å of the covalent radii's sum that no third atom bridges at over 80°. Formation energies have the Fermi level at the method's own valence edge, and exchange atoms with bcc Ba and fcc Al. They leave out what the glass itself gained, where undoing the defect shows a gain. If the Ba held all the change, its formal valence would be the charge plus 3. An atom's spin or share is that in its Voronoi cell.", "charges_tried": ["0", "−1"], "site": "5 of 6", "place_angstrom": [3.45, 5.4, 7.94], "bonds_of_the_Al_that_was_there_in_r2scan": "O at 1.71, O at 1.75, O at 1.77, O at 1.78 Å", "the_host_cells_atoms_by_number_of_bonds_in_r2scan": {"Al": {"4": 15, "5": 12, "6": 1}, "Hf": {"5": 1, "6": 10, "7": 3}, "O": {"2": 6, "3": 56, "4": 8}}, "structure_before_relaxing_made_from_the_r2scan_host": {"lattice_angstrom": [[10.618, 0.159, -0.004], [0.159, 11.308, 0.23], [-0.005, 0.229, 10.898]], "positions_angstrom": {"Al1": [0.99, 9.96, 5.15], "Al2": [2.52, 11.26, 3.13], "Al3": [4.6, 9.72, 4.42], "Al4": [9.24, 10.96, 9.61], "Al5": [4.25, 2.27, 3.97], "Al6": [0.37, 10.29, 1.71], "Al7": [7.95, 9.86, 1.03], "Al8": [1.33, 5.86, 6.26], "Al9": [2.02, 4.98, 10.68], "Al10": [8.77, 0.58, 6.3], "Al11": [4.76, 6.37, 10.6], "Al12": [8.96, 1.45, 0.62], "Al13": [5.3, 5.09, 2.77], "Al14": [1.32, 0.73, 10.4], "Al15": [6.18, 1.04, 2.01], "Al16": [0.28, 8.64, 10.12], "Al17": [4.34, 3.21, 1.13], "Al18": [1.11, 1.17, 5.49], "Al19": [1.08, 3.37, 8.15], "Al20": [9.32, 8.65, 3.55], "Al21": [3.36, 9.65, 9.55], "Al22": [10.14, 5.83, 8.77], "Al23": [3.46, 7.29, 4.1], "Al24": [6.49, 0.38, 4.96], "Al25": [2.28, 7.64, 0.85], "Al26": [2.99, 8.5, 6.92], "Al27": [2.62, 1.19, 8.22], "Hf28": [7.99, 7.47, 10.2], "Hf29": [9.93, 8.75, 7.07], "Hf30": [6.82, 5.94, 7.63], "Hf31": [9.13, 1.92, 3.62], "Hf32": [6.51, 9.34, 7.4], "Hf33": [1.32, 2.82, 2.35], "Hf34": [6.52, 7.05, 4.59], "Hf35": [5.72, 0.67, 9.84], "Hf36": [5.57, 2.73, 7.17], "Hf37": [8.48, 2.88, 8.6], "Hf38": [5.12, 9.12, 1.51], "Hf39": [1.18, 5.87, 3.1], "Hf40": [9.1, 4.32, 5.71], "Hf41": [8.8, 5.41, 2.33], "O42": [9.84, 7.03, 2.91], "O43": [-0.4, 8.75, 5.03], "O44": [10.76, 5.18, 5.09], "O45": [4.16, 9.29, 8.01], "O46": [4.97, 4.94, 0.99], "O47": [6.89, 5.74, 3.03], "O48": [3.45, 5.52, 9.72], "O49": [10.42, 11.64, 10.9], "O50": [6.49, 10.65, 1.79], "O51": [8.18, 5.79, 0.59], "O52": [8.33, 10.14, 6.82], "O53": [2.52, 7.51, 2.63], "O54": [5.89, 7.5, 6.52], "O55": [1.64, 2.17, 9.41], "O56": [6.76, 1.24, 6.45], "O57": [10.59, 6.75, 7.27], "O58": [5.05, 4.78, 7.62], "O59": [10.23, 1.65, 1.87], "O60": [4.64, 5.96, 4.13], "O61": [2.31, 4.28, 3.22], "O62": [3.49, 8.68, 5.24], "O63": [6.07, 6.77, 9.51], "O64": [2.81, 6.82, 7.22], "O65": [4.97, 3.37, 2.82], "O66": [10.62, 11.42, 5.97], "O67": [7.7, 8.43, 4.06], "O68": [5.77, 10.23, 5.6], "O69": [8.99, 0.97, 8.14], "O70": [7.84, 5.96, 5.76], "O71": [7.95, 7.96, 8.06], "O72": [8.13, 0.37, 4.42], "O73": [9.1, 2.97, 10.39], "O74": [4.14, 7.57, 0.55], "O75": [10.39, 9.83, 8.73], "O76": [0.83, 8.78, 0.91], "O77": [2.26, -0.05, 4.84], "O78": [2.14, 8.4, 9.92], "O79": [8.38, 5.52, 8.87], "O80": [8.55, 3.84, 3.77], "O81": [9.14, 2.3, 5.74], "O82": [1.06, 10.2, 3.36], "O83": [5.16, 8.28, 3.45], "O84": [6.88, 8.38, 0.8], "O85": [0.81, 4.68, 9.48], "O86": [9.29, 9.92, 2.24], "O87": [1.63, 1.9, 6.98], "O88": [1.64, 6.0, 0.91], "O89": [4.33, 1.43, 8.38], "O90": [7.76, 1.75, 1.97], "O91": [5.18, 1.71, 0.68], "O92": [10.57, 4.48, 2.12], "O93": [4.48, 10.43, 10.74], "O94": [1.75, 0.12, 1.15], "O95": [4.0, 10.35, 2.89], "O96": [7.82, 0.41, 10.65], "O97": [10.08, 7.26, 9.83], "O98": [0.55, 2.11, 4.11], "O99": [2.31, 11.07, 9.36], "O100": [10.04, 3.94, 7.63], "O101": [2.12, 4.47, 7.22], "O102": [8.93, 9.39, 10.57], "O103": [7.35, 3.9, 7.08], "O104": [2.63, 3.32, 0.68], "O105": [5.53, 1.03, 3.66], "O106": [4.38, 2.61, 5.63], "O107": [2.01, 6.57, 4.81], "O108": [2.95, 1.66, 2.95], "O109": [6.58, 10.49, 9.0], "O110": [6.56, 2.34, 9.05], "O111": [1.36, 9.09, 6.71], "Ba112": [3.45, 5.4, 7.94]}}, "gap_in_hse06_ev": 5.74, "gap_in_r2scan_ev": 4.64, "levels": [{"charges": "0/−1", "above_valence_edge_in_hse06_ev": 0.94, "below_conduction_edge_in_hse06_ev": 4.8, "above_valence_edge_in_r2scan_ev": 0.26, "notes_on_hse06": ["Here a carrier lies mainly on the film's atoms beyond the defect's first neighbours at charge 0, in a trap that the film has anyway or that the defect made."]}], "states_in_hse06": [{"charge": "0", "unpaired_electrons": 1, "carriers": "some trapped elsewhere in the film", "lowest_of_the_charges_tried_at_fermi_levels": "below 0.94 eV", "formation_energy_in_r2scan_ev": 4.63, "bonds_of_the_added_Ba": "O at 2.41, O at 2.52, O at 2.52, O at 2.73, O at 2.76, O at 2.82, O at 3.18, O at 3.18 Å", "atoms_with_most_spin": [{"atom": "O81", "spin": 0.8, "from_the_added_atom_angstrom": 6.9, "bonds": "Al at 1.95, Hf at 2.17, Hf at 2.30, Hf at 2.69 Å"}], "other_minima": [{"uncorrected_energy_over_this_in_hse06_ev": 0.1, "unpaired_electrons": 1}, {"uncorrected_energy_over_this_in_hse06_ev": 0.7, "unpaired_electrons": 1, "carriers": "on or beside the defect"}], "unpaired_electrons_tried_in_either_method": [1], "starts": {"HSE06": 4, "r²SCAN": 9}, "largest_force_ev_per_angstrom": 0.023, "relaxed_positions_of_atoms_that_moved_over_0.15_angstrom": {"Al1": [0.51, 10.15, 4.95], "Al2": [2.61, 11.41, 2.87], "Al3": [4.55, 10.04, 4.38], "Al5": [4.09, 1.91, 4.0], "Al8": [0.99, 6.11, 6.08], "Al10": [8.57, 0.51, 6.31], "Al11": [4.81, 6.19, 10.82], "Al13": [5.22, 4.93, 2.97], "Al14": [1.27, 0.85, 10.32], "Al17": [4.11, 3.02, 1.4], "Al18": [1.38, 1.08, 5.42], "Al19": [1.21, 3.56, 8.01], "Al22": [10.07, 5.68, 8.73], "Al23": [3.45, 7.49, 4.09], "Al24": [6.14, 0.73, 5.2], "Al26": [2.53, 9.2, 6.7], "Hf29": [9.81, 8.5, 7.29], "Hf33": [1.23, 2.94, 2.35], "Hf36": [5.64, 2.72, 7.38], "Hf37": [8.57, 2.71, 8.59], "Hf40": [9.15, 4.53, 5.79], "Hf41": [8.77, 5.44, 2.48], "O44": [10.59, 5.44, 4.77], "O45": [3.81, 9.32, 7.92], "O46": [4.9, 4.76, 1.23], "O47": [6.83, 5.66, 3.15], "O48": [3.5, 5.53, 9.93], "O50": [6.46, 10.67, 1.57], "O51": [8.28, 5.83, 0.69], "O55": [1.61, 2.26, 9.29], "O56": [6.88, 1.12, 6.78], "O57": [10.02, 6.39, 7.04], "O58": [5.23, 4.66, 7.61], "O62": [3.38, 8.92, 5.19], "O63": [6.07, 6.67, 9.65], "O64": [1.3, 7.9, 6.99], "O65": [4.94, 3.22, 3.1], "O66": [10.28, 11.79, 5.42], "O68": [5.66, 10.38, 5.76], "O69": [9.14, 0.84, 8.1], "O70": [7.68, 5.9, 5.78], "O72": [7.78, 0.65, 4.55], "O74": [4.19, 7.48, 0.67], "O77": [2.89, 0.58, 4.48], "O79": [8.34, 5.47, 9.01], "O80": [8.63, 3.79, 3.92], "O81": [9.04, 2.37, 5.96], "O82": [1.11, 10.46, 3.35], "O83": [5.14, 8.43, 3.55], "O87": [1.85, 2.02, 6.85], "O95": [3.9, 10.27, 2.7], "O97": [10.09, 7.32, 9.5], "O98": [0.67, 2.2, 4.18], "O101": [1.82, 4.84, 6.97], "O103": [7.49, 3.81, 7.14], "O104": [2.47, 3.34, 0.67], "O105": [5.34, 0.64, 3.56], "O106": [4.91, 2.11, 5.57], "O108": [3.05, 1.82, 2.48], "O111": [1.58, 10.58, 6.29], "Ba112": [3.53, 6.52, 7.74]}}, {"charge": "−1", "unpaired_electrons": 0, "lowest_of_the_charges_tried_at_fermi_levels": "above 0.94 eV", "formation_energy_in_r2scan_ev": 4.89, "correction_included_in_hse06_ev": -0.13, "bonds_of_the_added_Ba": "O at 2.41, O at 2.50, O at 2.52, O at 2.71, O at 2.78, O at 2.83, O at 3.19, O at 3.20, O at 3.24 Å", "unpaired_electrons_tried_in_either_method": [0], "starts": {"HSE06": 1, "r²SCAN": 6}, "largest_force_ev_per_angstrom": 0.018, "relaxed_positions_of_atoms_that_moved_over_0.15_angstrom": {"Al1": [0.56, 10.1, 4.92], "Al2": [2.62, 11.4, 2.86], "Al3": [4.53, 10.04, 4.39], "Al5": [4.08, 1.9, 4.01], "Al8": [0.94, 6.03, 6.07], "Al10": [8.62, 0.6, 6.26], "Al11": [4.81, 6.19, 10.83], "Al13": [5.21, 4.94, 2.98], "Al14": [1.27, 0.84, 10.31], "Al17": [4.11, 3.02, 1.41], "Al18": [1.34, 1.06, 5.41], "Al19": [1.18, 3.54, 8.01], "Al22": [10.06, 5.67, 8.72], "Al23": [3.43, 7.47, 4.11], "Al24": [6.15, 0.73, 5.21], "Al26": [2.54, 9.2, 6.72], "Hf29": [9.84, 8.51, 7.26], "Hf31": [9.17, 1.84, 3.75], "Hf36": [5.65, 2.72, 7.39], "Hf37": [8.58, 2.68, 8.56], "Hf41": [8.76, 5.42, 2.49], "O44": [10.57, 5.35, 4.79], "O45": [3.81, 9.32, 7.93], "O46": [4.89, 4.76, 1.23], "O48": [3.5, 5.54, 9.93], "O50": [6.47, 10.67, 1.57], "O55": [1.6, 2.24, 9.28], "O56": [6.9, 1.13, 6.79], "O57": [10.03, 6.42, 7.05], "O58": [5.2, 4.67, 7.61], "O62": [3.36, 8.9, 5.2], "O63": [6.06, 6.68, 9.65], "O64": [1.31, 7.91, 7.01], "O65": [4.93, 3.22, 3.11], "O66": [10.31, 11.71, 5.33], "O68": [5.65, 10.38, 5.76], "O69": [9.18, 0.82, 8.09], "O70": [7.63, 5.84, 5.77], "O72": [7.77, 0.62, 4.53], "O74": [4.19, 7.47, 0.7], "O77": [2.9, 0.54, 4.48], "O79": [8.33, 5.52, 9.03], "O81": [9.12, 2.38, 5.87], "O82": [1.15, 10.4, 3.32], "O83": [5.13, 8.42, 3.57], "O87": [1.83, 1.99, 6.84], "O94": [1.75, 0.11, 0.99], "O95": [3.91, 10.27, 2.7], "O97": [10.1, 7.29, 9.54], "O98": [0.73, 2.16, 4.13], "O101": [1.82, 4.8, 6.98], "O103": [7.47, 3.84, 7.22], "O105": [5.35, 0.65, 3.56], "O106": [4.91, 2.1, 5.58], "O108": [3.06, 1.81, 2.48], "O110": [6.64, 2.27, 9.15], "O111": [1.58, 10.57, 6.3], "Ba112": [3.52, 6.51, 7.72]}}]}